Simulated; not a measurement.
{"formula": "CaCu6Au6", "space_group": "Immm", "property": "plasma frequency and Fermi velocity", "method": {"name": "r²SCAN", "program": "The DFT code and BoltzTraP2 26.3.1", "known_error": "In our tests on 28 metals, its plasma frequencies missed the measured ones by 13% in the median and were mostly too high, most of all in the magnets Fe and FeSn, at 1.7 and 2.6 times the measured."}, "notes": ["BoltzTraP2 interpolated the bands from 4508 irreducible k-points. The sums over the Fermi surface are at 300 K, without spin–orbit coupling. The plasma frequency is Drude's, unscreened. All electrons are taken to have one mean free path λ, which isn't calculated. Correlations that make electrons heavier are left out."], "values": {"plasma_frequency_eV": 5.67, "rms_fermi_velocity_1e5_m_per_s": 8.19, "resistivity_times_mean_free_path_1e-16_ohm_m2": 13.4, "lowest_plasma_frequency_eV": 5.3, "highest_plasma_frequency_eV": 5.95, "resistivity_times_mean_free_path_along_best_axis_1e-16_ohm_m2": 12.5, "resistivity_times_mean_free_path_along_worst_axis_1e-16_ohm_m2": 14.4}, "structure": {"cell": {"a": 5.145, "b": 8.851, "c": 8.896}, "sites": [["Ca", "2a", 0, 0, 0], ["Cu", "4j", 0.5, 0, 0.2379], ["Cu", "8k", 0.25, 0.25, 0.25], ["Au", "4g", 0, 0.3417, 0], ["Au", "4h", 0, 0.3143, 0.5], ["Au", "4i", 0, 0, 0.3366]], "relaxed_in": "r²SCAN", "starting_structure": "a calculated one from the Alexandria database"}, "ground_state": {"method": "r²SCAN", "program": "dft", "energy_above_hull_meV_per_atom": 3, "magnetic_order": "none"}, "notes_on_the_results": {"notes": ["The plasma frequency is 5.95 eV along b, 5.74 along c and 5.30 along a, with a root mean square of 5.67. On their own k-mesh, these sums have 0.29 states per eV and atom at the Fermi level.", "The resistivity times λ is 12.5 × 10⁻¹⁶ Ω m² along b, 13.3 along c and 14.4 along a, with a harmonic mean of 13.4."]}, "run_times": {"this_property": ["r²SCAN single point with band energies, 16 runs (13 atoms, 256 k-points): from 12 s (bands at 71 k-points) to 50 s (bands at 644 k-points) on 16 vCPUs, summing to 8.0 min.", "BoltzTraP2, band interpolation and Boltzmann transport, 4 runs (13 atoms): from 7 s (5 bands, 71 irreducible k-points) to 14 s (6 bands, 1,245 irreducible k-points) on 4 vCPUs (Intel Xeon), summing to 42 s.", "BoltzTraP2, band interpolation and Boltzmann transport (13 atoms, 6 bands, 4,508 irreducible k-points): 94 s on 32 vCPUs (AMD EPYC).", "Together these used 3.0 vCPU-hours."]}}